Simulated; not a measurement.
{"formula": "AgAsS2", "space_group": "C2/c", "property": "band gap", "method": {"name": "HSE06, without phonons or spin–orbit coupling, but for the values that name the coupling", "program": "dft", "known_error": "In our tests on 80 compounds of Cu or Ag, HSE06 missed the measured gap by 0.35 eV on average, and was usually too narrow."}, "notes": ["HSE06's band edges were sought on its k-mesh, at points where the ground state's bands lie at or near their edges, and where its own levels pointed to a narrower gap. So a place that symmetry doesn't fix is usually taken from those bands, and is only rough.", "Coordinates of k are in the reciprocal axes of the conventional cell.", "The remaining notes are on the crystal's structure and ground state.", "A real form can lie above another if it is made at high pressure or temperature. DFT can also misrank two forms, as r²SCAN puts rutile above anatase, and hcp Co above bcc."], "caution": "The crystal's structure or ground state is in some doubt; see the notes after the results.", "structure": {"cell": {"a": 15.256, "b": 7.884, "c": 17.439, "beta": 100.86}, "sites": [["Ag", "4e", 0, 0.1216, 0.25], ["Ag", "4e", 0, 0.6378, 0.25], ["Ag", "8f", 0.0671, 0.1166, 0.5793], ["Ag", "8f", 0.1427, 0.3855, 0.4119], ["As", "8f", 0.0932, 0.3832, 0.0876], ["As", "8f", 0.1721, 0.1142, 0.9201], ["As", "8f", 0.2469, 0.1405, 0.2311], ["S", "8f", 0.0017, 0.4078, 0.8967], ["S", "8f", 0.0687, 0.0917, 0.4126], ["S", "8f", 0.1262, 0.3267, 0.2207], ["S", "8f", 0.143, 0.1593, 0.7871], ["S", "8f", 0.2072, 0.4352, 0.5733], ["S", "8f", 0.2172, 0.032, 0.1111]], "relaxed_in": "r²SCAN", "starting_structure": "a measured one from the Crystallography Open Database"}, "values": {"band_gap_eV": 2.42, "gap_type": "indirect", "valence_top_at": "zone-boundary point k = (1, 0, 0)", "conduction_bottom_at": "near k = (0.5, 0, −0.5)", "least_direct_gap_eV": 2.5, "least_direct_gap_at": "near k = (0.72, 0.02, −0.64)", "band_gap_with_spin_orbit_eV": 2.41}, "measured": ["Measured: band gap 1.95 eV (powder, diffuse reflectance absorption edge)."], "ground_state": {"method": "r²SCAN", "program": "dft", "energy_above_hull_meV_per_atom": 11, "band_gap_eV": 1.82, "magnetic_order": "none"}, "notes_on_the_results": {"notes": ["At their nearest, the two edges' k-points lie 0.25 Å⁻¹ apart.", "The gap with spin–orbit coupling is HSE06's, less the 0.01 eV that the coupling takes from the gap in r²SCAN on this structure.", "The remaining notes are on the crystal's structure and ground state.", "The crystal lies 11 meV per atom above another structure of this formula, a measured one (COD 9008166) in space group R-3."]}, "run_times": {"this_property": ["HSE06 single point with band energies (48 atoms, 9 k-points, bands at 8 k-points): 80 s on 32 vCPUs (AMD EPYC).", "r²SCAN+SOC single point with band energies (48 atoms, 15 k-points, with a search for the band edges over many further k-points): 79 s on 16 vCPUs (AMD EPYC).", "Together these used 64 vCPU-minutes.", "Of these, the runs added for a study of the band edges with spin–orbit coupling (methods run: r²SCAN+SOC) used 21 vCPU-minutes.", "A calculation may also rest on runs that weren't added for it."]}}